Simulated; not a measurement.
{"formula": "CsSnCl3", "space_group": "Pm-3m", "property": "relaxed structure and ground state", "method": {"name": "LAK", "program": "VASP 6.6.1", "in_general": "The crystal is relaxed with density functional theory in VASP, a plane-wave PAW code, using LAK, a meta-GGA functional, with spin. DFT starts from a learned potential's guess (PET-MAD or PET-OMat) where that lies near the starting structure, and from the starting structure too where the guess goes far. A few collinear magnetic orders are tried wherever a moment survives, and the relaxation keeps the starting symmetry unless such an order lowers it. All this is at 0 K, for perfectly ordered crystals, without zero-point energy, spin–orbit coupling, a Hubbard U or long-range dispersion forces. VASP gives the energies, forces and stresses, and our own optimiser moves the atoms and the cell, with the stress corrected for the finite cutoff."}, "structure": {"cell": {"a": 5.618}, "sites": [["Cs", "1a", 0, 0, 0], ["Sn", "1b", 0.5, 0.5, 0.5], ["Cl", "3c", 0, 0.5, 0.5]], "relaxed_in": "LAK", "starting_structure": "a calculated one from the Materials Project", "before_relaxation": {"space_group": "Pm-3m", "cell": {"a": 5.565}, "sites": [["Cs", "1a", 0, 0, 0], ["Sn", "1b", 0.5, 0.5, 0.5], ["Cl", "3c", 0, 0.5, 0.5]]}}, "values": {"volume_Å3_per_atom": 35.46, "density_g_per_cm3": 3.35, "formation_energy_eV_per_atom": -1.707, "band_gap_eV": 1.48, "least_direct_gap_eV": 1.48, "magnetic_order": "none"}, "notes_on_the_results": {"notes": ["Relaxed CsSnCl₃: space group Pm-3m, 5 atoms in the primitive cell, 35.46 Å³ per atom, 3.35 g/cm³", "Neighbours: Cs has 12 Cl at 3.97 Å [CsCl₁₂ cuboctahedron]. Sn has 6 Cl at 2.81 Å [SnCl₆ octahedron]. Cl has 2 Sn at 2.81 Å (180° apart) and 4 Cs at 3.97 Å.", "Formation energy: −1.707 eV per atom, from bcc Cs (space group Im-3m), grey Sn (space group Fd-3m) and Cl₂ molecules.", "Magnetism: no moments survive from a start with parallel spins.", "Band gap (LAK): 1.48 eV, direct, at R."]}, "run_times": {"this_calculation": ["VASP, LAK single point (5 atoms, 32 k-points, spin-polarised, light settings): 33 s on 4 vCPUs (AMD EPYC).", "The learned potential PET-OMat, finite-difference Hessian to precondition DFT's relaxation, 2 runs (5 atoms): 6 to 9 s each on 4 vCPUs (AMD EPYC).", "VASP, LAK relaxation, 2 runs (5 atoms, 3 steps): 85 s (32 k-points) and 1.8 min (108 k-points) on 4 vCPUs (AMD EPYC).", "VASP, LAK single point with band energies (5 atoms, 54 k-points, bands at 48 k-points): 1.9 min on 4 vCPUs (AMD EPYC).", "Together these used 24 vCPU-minutes."]}}